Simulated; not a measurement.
{"formula": "Na4HgI4", "space_group": "I4/m", "property": "relaxed structure and formation energy", "method": {"name": "r²SCAN+rVV10", "program": "our DFT code"}, "notes": ["A learned potential took the relaxation's first steps, and DFT finished it. No distortion of lower symmetry was looked for, except any that an order of spins or orbitals brings, so the crystal may be unstable against one.", "The values with spin–orbit coupling rest on a further run, with no atom moved. All the others leave it out. In our tests on six compounds, our DFT code and VASP differed by 0.01 eV per atom on average in the coupling's effect on the formation energy.", "The hull is built from a list of measured and predicted phases of these elements, in the same method. Most of those were relaxed by a learned potential and then loosely by DFT, which in a few left the potential's cell as it was.", "The formation energy is relative to bcc Na, solid Hg and solid I₂.", "Our list of phases has no other structure of this formula, so none was compared.", "The gap in r²SCAN+rVV10 is typically 20 to 30% too narrow, by our tests.", "With spin–orbit coupling a gap in r²SCAN+rVV10 is usually too narrow, so it needn't be nearer the real one than the gap without."], "caution": "Some of these results are doubtful; see the notes after them.", "values": {"formation_energy_eV_per_atom": -1.205, "energy_above_hull_meV_per_atom": 104, "cohesive_energy_eV_per_atom": 2.44, "band_gap_eV": 4.09, "gap_is_direct": true, "least_direct_gap_eV": 4.09, "density_g_per_cm3": 4.11, "volume_Å3_per_atom": 35.94, "magnetic_order": "none", "formation_energy_with_spin_orbit_eV_per_atom": -1.182, "band_gap_with_spin_orbit_eV": 3.69, "least_direct_gap_with_spin_orbit_eV": 3.7, "dimensions_of_bonding": 3, "is_polar": false, "nearest_neighbours_Å": {"Na–I": 3.09, "Na–Hg": 3.47}, "neighbours": {"Na": "5 I at 3.09 to 3.16 Å and 1 Hg at 3.47 Å", "Hg": "4 Na at 3.47 Å [square]", "I": "5 Na at 3.09 to 3.16 Å"}, "lowest_mixture_of_other_formulas": [{"formula": "NaI", "space_group": "Fm-3m", "share_of_atoms": 0.889, "formation_energy_eV_per_atom": -1.472, "structure_is_from": "the Materials Project"}, {"formula": "Hg", "share_of_atoms": 0.111}], "energy_above_that_mixture_meV_per_atom": 104}, "structure": {"cell": {"a": 10.168, "c": 6.258}, "sites": [["Na", "8h", 0.1064, 0.3238, 0], ["Hg", "2a", 0, 0, 0], ["I", "8h", 0.198, 0.6137, 0]], "relaxed_in": "r²SCAN+rVV10", "before_relaxation": {"source": "a calculated one from the Alexandria database", "space_group": "I4/m", "cell": {"a": 10.784, "c": 6.458}, "sites": [["Na", "8h", 0.1328, 0.346, 0], ["Hg", "2a", 0, 0, 0], ["I", "8h", 0.1628, 0.6387, 0]]}}, "notes_on_the_results": {"notes": ["The crystal's relaxation moved far from the starting structure.", "Through its 5 I, Na shares edges with 7 Na, and corners with 6 Na (Na–I–Na 103 to 173°). That count leaves out Hg.", "No moments survive from a start with parallel spins.", "The band gap is direct, at the zone-boundary point k = (0.5, 0.5, 0). Here k is in the reciprocal axes of the conventional cell."], "on_the_method": {"known_error": "On compounds with a large volume per atom in our tests, it missed measured formation enthalpies by 0.06 eV per atom and volumes by 1.7% on average. Its competing phases and elements may have used any of our builds. Put on one zero, their energies agreed within 0.13 meV per atom in nine of ten, but about one magnetic run in fifty ended in another state."}}, "run_times": {"relaxation_and_ground_state": ["The learned potential PET-MAD, first guess at the structure, which DFT may not use (9 atoms): 14 s on 4 vCPUs (Intel Xeon).", "Our DFT code, r²SCAN+rVV10 single point, 2 runs (9 atoms): 9 s (24 k-points) and 20 s (32 k-points, spin-polarised) on 4 vCPUs (Intel Xeon).", "Our DFT code, r²SCAN+rVV10 relaxation (9 atoms, 32 k-points, 7 steps): 30 s on 4 vCPUs (Intel Xeon).", "Our DFT code, r²SCAN+rVV10 relaxation (9 atoms, 160 k-points, 2 steps): 6 s on 16 vCPUs (Intel Xeon).", "Our DFT code, r²SCAN+rVV10 single point with band energies, 2 runs (9 atoms, 32 k-points): 15 s (bands at 24 k-points) and 24 s (bands at 37 k-points) on 4 vCPUs (Intel Xeon).", "Our DFT code, r²SCAN+rVV10+SOC single point with band energies, 2 runs (9 atoms, 24 k-points): 9 s (bands at 9 k-points) and 9 s (with a search for the band edges over many further k-points) on 16 vCPUs.", "Together these used 14 vCPU-minutes."]}}